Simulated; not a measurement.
{"formula": "LiPaPN", "space_group": "P4/nmm", "property": "refractive index and optical absorption", "method": {"name": "r²SCAN by independent particles, moved to HSE06's gap, without excitons, local fields, phonons or spin–orbit coupling", "program": "dft", "known_error": "In our tests on 54 crystals with direct gaps over 1.2 eV, it missed the refractive index measured below the gap by 3% on average, while Abbe numbers were about a quarter too high, and absorption near the edge was often only half the measured."}, "notes": ["If p, d or f levels of Pa form a band edge, spin–orbit coupling mixes them, which can brighten a weak or forbidden transition, though not one that parity forbids, and can shrink the spread between polarisations. r²SCAN misplaces the f levels of Pa, so the transitions from or to them are unreliable.", "The onsets share the error of HSE06's gap. In our three tests on gaps that end in an empty f level, HSE06 without spin–orbit coupling lay 0 to 1.1 eV above the measured optical gap.", "The remaining notes are on the crystal's structure and ground state.", "Few compounds of Pa have been made, so a missing competing phase is likelier than usual.", "The ground state's two gaps alone don't show whether spin–orbit coupling has inverted the bands."], "caution": "Some of these results are doubtful; see the notes after them.", "structure": {"origin_choice": 2, "cell": {"a": 3.821, "c": 8.618}, "sites": [["Li", "2a", 0.75, 0.25, 0], ["Pa", "2c", 0.25, 0.25, 0.3572], ["P", "2c", 0.25, 0.25, 0.811], ["N", "2b", 0.75, 0.25, 0.5]], "relaxed_in": "r²SCAN", "starting_structure": "a calculated one from the Alexandria database"}, "values": {"refractive_index_at_long_wavelengths": 3.84, "electronic_permittivity": 14.7, "refractive_index_at_589_nm": 4.64, "refractive_index_at_589_nm_by_polarisation": {"across c": 4.59, "along c": 4.73}, "birefringence_at_long_wavelengths": 0.466, "birefringence_at_589_nm": 0.141, "abbe_number": null, "onset_of_direct_absorption_at_1_per_μm_eV": 0.81, "onset_above_band_gap_eV": 0.28, "onset_of_direct_absorption_at_10_per_μm_eV": 1.66, "direct_absorption_at_589_nm_per_μm": 39, "efficiency_of_an_ideal_solar_cell_0.5_μm_thick_by_direct_absorption_percent": 13.5}, "ground_state": {"method": "r²SCAN", "program": "dft", "energy_above_hull_meV_per_atom": 0, "magnetic_order": "none"}, "notes_on_the_results": {"notes": ["Every transition is moved up by 0.25 eV, which makes the least direct gap 0.58 eV, as in HSE06. The band gap in HSE06 is 0.53 eV, and without phonons nothing is absorbed between the two.", "The transition across r²SCAN's least direct gap, at Γ, is forbidden or nearly so: its Kane energy 2|p|²/m is under 0.01 eV. The first transition at that point whose mean Kane energy is 1 eV or more lies 0.21 eV higher.", "Some polarisation reaches 1 per μm at 0.80 eV, and at 1.54 eV all of them do, a spread of 0.74 eV. By axis, it is first reached at 0.80 eV across c and 1.54 eV along c.", "Up to 8 eV, the mean ε₂, smoothed by 0.1 eV, has peaks of 20 at 2.6 eV, 11 at 4.0 eV and 8.6 at 7.0 eV.", "Light of 589 nm lies above the direct gap, so the index there is the real part of a complex one, which we haven't tested and which can change fast with the wavelength. The mean index doesn't rise from 656 nm to 486, where it is 4.72 and 4.13, so it has no Abbe number.", "Sunlight (AM1.5G) offers 65.8 mA/cm² above the band gap of 0.53 eV, of which a film 500 nm thick on a mirror, with no reflection at its front, absorbs 55.3 by direct transitions. With only the radiative loss of a perfect absorber with that gap, a film's efficiency would be 13.5%.", "Spin–orbit coupling, which is left out, narrows the least direct gap by 0.11 eV, and may move the onsets by as much.", "Spin–orbit coupling may invert these bands, which would make this spectrum's edge false.", "The remaining notes are on the crystal's structure and ground state.", "In r²SCAN, a gap as narrow as this crystal's is often half the real one, or less."]}, "run_times": {"this_property": ["HSE06 single point with band energies, 2 runs (8 atoms, 128 k-points): 38 s (bands at 2 k-points) and 56 s (bands at 3 k-points) on 16 vCPUs (Intel Xeon).", "HSE06 single point (8 atoms, 128 k-points): 31 s on 16 vCPUs (AMD EPYC).", "r²SCAN single point with independent-particle optics (8 atoms, 256 k-points, 128-point k-mesh for the optics, 77 bands, k·p interpolation between the k-points): 27 s on 4 vCPUs (AMD EPYC).", "r²SCAN single point with independent-particle optics (8 atoms, 256 k-points, 1 k-point for the optics, 35 empty bands): 8 s on 4 vCPUs (AMD EPYC).", "Together these used 36 vCPU-minutes."]}}